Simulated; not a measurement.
{"material": "monolayer ZrSe₂ on Pt(110)", "family": "contacts to monolayer semiconductors", "design": {"channel": "ZrSe2", "contact": "Pt", "face": "(110)"}, "system": "monolayer ZrSe₂ on Pt(110)", "channel": "ZrSe₂", "contact": "Pt", "contact_structure": "fcc", "contact_face": "(110)", "method": "One unstrained sheet on a slab of the contact, relaxed in r²SCAN+rVV10 by our DFT code, with 0.1 eV of Gaussian smearing, from a structure that the learned potential PET-MAD had chosen and relaxed. The Fermi level and the electrostatic potential are from r²SCAN+rVV10 single points in our DFT code. The work of separation is from r²SCAN+rVV10 single points on the whole and its two parts, in our DFT code. The free sheet's HSE06 band edges, from our DFT code, with corrections for spin–orbit coupling and the k-mesh from r²SCAN+rVV10 in VASP 6.6.1 (our patched build), are placed by the electrostatic potential at the sheet's innermost atoms. The values are the cells' weighted mean. The sheet can shift the work function even of this contact's underside, so that is taken from a single point on each bare slab, with the contact's atoms left in place, in r²SCAN+rVV10 in our DFT code. The change in the vacuum level is counted from that bare underside too, so it includes any change that the sheet makes by moving the contact's top atoms.", "check_against_measurements": {"summary": "Against published spectra of 18 monolayers on clean conductors (such as those of Bruix et al.), hole barriers were 0.20 eV off (root mean square, and 0.64 at worst), and the change from one channel to another 0.13 eV off, while three monolayer transistors' electron barriers (Xing et al. and Liu et al.) were 0.16 to 0.63 eV under the calculated ones. The change from one contact to another is much less sure: in those spectra it was 0.23 eV off, no better than predicting no change (0.20), and in devices, mostly of thicker flakes that were calculated as one sheet, it was 0.34 eV off against 0.42, a gain that rests on one laboratory's series, with only 5 of 14 large calculated changes measured at half their size or more. One more measured contact gave no result, as its relaxation didn't settle. A later comparison, with one spectrum each of MoSSe, WSSe, PtTe₂, phosphorene, arsenene and PbI₂ (such as that of Sakano et al.), was worse: their hole barriers were 0.38 eV off (0.73 for phosphorene), and a change of channel 0.41 eV, against 0.73 for predicting none. Beyond those, only the dichalcogenides of Mo and W, PtSe₂, InSe and GaSe were compared. The other properties, the metallic compounds and most of the other contacts weren't.", "properties": {"electron barrier": {"bar": "missed, with an error of 0.23 eV in a change of contact in spectra, against 0.20 for predicting no change, though it met the bar in devices and, over all the spectra, for a change of channel", "least_change_taken_as_resolved": "0.45 eV"}, "hole barrier": {"bar": "missed, with an error of 0.23 eV in a change of contact in spectra, against 0.20 for predicting no change, though it met the bar in devices and, over all the spectra, for a change of channel", "least_change_taken_as_resolved": "0.45 eV"}}, "failed": {"a barrier's change between two contacts, against spectra": "an error in a change of 0.23 eV, against a bar of 0.40 and 0.20 for predicting no change, though it beat that against devices"}}, "limits": "This is an ideal, clean and static contact to an undoped sheet, unlike a metal that is evaporated straight onto one. The free sheet's edges are moved rigidly, which leaves out the contact's screening of the gap and the mixing of their states. Barriers read from transistors can be far lower. Only pure Fe, Co and Ni have spin, and no charge density wave is looked for, though a contact's free top layer can relax into one. A thin slab's work function and the change in its vacuum level swing with its thickness, and the sheet can settle differently on each slab. Here the two slabs' changes are 0.20 eV apart (3.6% of the work function).", "caution": "Some of these results are doubtful; see the notes after them.", "definitions": "The electron barrier is the sheet's conduction edge less the Fermi level, and the hole barrier the Fermi level less its valence edge. The spacing is between the two facing planes of atoms. The work of separation parts the two without letting either relax.", "free_sheet": {"structure": "1T", "lattice_A": [3.792, 3.792], "ionisation_energy_eV": 6.015, "electron_affinity_eV": 4.972}, "values": {"electron_barrier_eV": 0.583, "hole_barrier_eV": 0.459, "work_function_of_slab_underside_eV": 5.439, "vacuum_level_change_on_adding_sheet_eV": -0.27, "rigid_work_of_separation_J_per_m2": 1.955, "spacing_between_outer_planes_A": 2.066}, "cells": [{"contact_thickness": "6 planes", "contact_strains": [0.0143, -0.0338], "area_A2": 74.73, "weight": 0.5, "values": {"electron_barrier_eV": 0.596, "hole_barrier_eV": 0.446, "work_function_of_slab_underside_eV": 5.533, "vacuum_level_change_on_adding_sheet_eV": -0.369, "rigid_work_of_separation_J_per_m2": 1.99, "spacing_between_outer_planes_A": 2.056}, "largest_force_eV_per_A": 0.023, "structure_from_learned_potential": {"cell_A": [[3.792, 0.0, 0.0], [0.0, 19.705, 0.0], [0.0, 0.0, 26.529]], "symbols": ["Zr", "Se", "Se", "Zr", "Se", "Se", "Zr", "Se", "Se", "Zr", "Se", "Se", "Zr", "Se", "Se", "Zr", "Se", "Se", "Pt", "Pt", "Pt", "Pt", "Pt", "Pt", "Pt", "Pt", "Pt", "Pt", "Pt", "Pt", "Pt", "Pt", "Pt", "Pt", "Pt", "Pt", "Pt", "Pt", "Pt", "Pt", "Pt", "Pt", "Pt", "Pt", "Pt", "Pt", "Pt", "Pt", "Pt", "Pt", "Pt", "Pt", "Pt", "Pt", "Pt", "Pt", "Pt", "Pt", "Pt", "Pt"], "positions_A": [[3.787, 19.551, 17.761], [3.782, 21.8, 19.369], [5.682, 20.58, 16.099], [5.679, 22.747, 17.778], [5.688, 25.31, 18.503], [7.571, 23.553, 16.054], [3.795, 26.184, 16.754], [3.791, 28.222, 18.974], [5.69, 27.989, 15.882], [5.686, 29.742, 17.976], [5.69, 31.916, 19.42], [7.58, 30.819, 16.343], [3.79, 33.017, 17.792], [3.791, 35.036, 19.529], [5.687, 34.062, 16.113], [5.686, 36.077, 17.956], [5.684, 38.312, 19.414], [7.58, 37.058, 16.308], [-0.001, 0.113, 14.281], [0.001, 2.857, 13.884], [0.004, 5.618, 14.183], [-0.0, 8.278, 14.225], [0.002, 11.229, 13.938], [-0.001, 14.072, 14.23], [0.0, 16.93, 13.941], [1.896, 18.396, 12.741], [1.896, 1.383, 12.653], [1.897, 4.286, 12.624], [1.897, 7.039, 12.705], [1.897, 9.784, 12.689], [1.897, 12.715, 12.708], [1.896, 15.463, 12.693], [0.0, 16.89, 11.258], [0.0, 0.0, 11.258], [0.0, 2.815, 11.258], [0.0, 5.63, 11.258], [0.0, 8.445, 11.258], [0.0, 11.26, 11.258], [0.0, 14.075, 11.258], [1.896, 15.483, 9.762], [1.896, 18.298, 9.762], [1.896, 1.408, 9.762], [1.896, 4.223, 9.762], [1.896, 7.038, 9.762], [1.896, 9.853, 9.762], [1.896, 12.668, 9.762], [0.0, 14.075, 8.266], [0.0, 16.89, 8.266], [0.0, 0.0, 8.266], [0.0, 2.815, 8.266], [0.0, 5.63, 8.266], [0.0, 8.445, 8.266], [0.0, 11.26, 8.266], [1.896, 12.668, 7.0], [1.896, 15.483, 7.0], [1.896, 18.298, 7.0], [1.896, 1.408, 7.0], [1.896, 4.223, 7.0], [1.896, 7.038, 7.0], [1.896, 9.853, 7.0]]}, "structure_after_dft": {"cell_A": [[3.792, 0.0, 0.0], [0.0, 19.705, 0.0], [0.0, 0.0, 26.529]], "symbols": ["Zr", "Se", "Se", "Zr", "Se", "Se", "Zr", "Se", "Se", "Zr", "Se", "Se", "Zr", "Se", "Se", "Zr", "Se", "Se", "Pt", "Pt", "Pt", "Pt", "Pt", "Pt", "Pt", "Pt", "Pt", "Pt", "Pt", "Pt", "Pt", "Pt", "Pt", "Pt", "Pt", "Pt", "Pt", "Pt", "Pt", "Pt", "Pt", "Pt", "Pt", "Pt", "Pt", "Pt", "Pt", "Pt", "Pt", "Pt", "Pt", "Pt", "Pt", "Pt", "Pt", "Pt", "Pt", "Pt", "Pt", "Pt"], "positions_A": [[3.782, 19.458, 17.692], [3.78, 21.705, 19.332], [5.676, 20.524, 16.059], [5.676, 22.683, 17.776], [5.682, 25.248, 18.422], [7.572, 23.471, 16.05], [3.788, 26.098, 16.641], [3.786, 28.159, 18.874], [5.685, 27.966, 15.824], [5.682, 29.695, 17.942], [5.679, 31.852, 19.402], [7.578, 30.788, 16.306], [3.783, 32.962, 17.791], [3.782, 35.0, 19.511], [5.678, 33.994, 16.128], [5.678, 36.014, 17.935], [5.677, 38.262, 19.362], [7.574, 36.962, 16.261], [0.002, 0.113, 14.242], [-0.0, 2.893, 13.856], [0.0, 5.659, 14.077], [-0.002, 8.34, 14.193], [-0.0, 11.226, 13.924], [0.002, 14.048, 14.149], [0.0, 16.935, 13.9], [1.898, 18.399, 12.71], [1.896, 1.399, 12.647], [1.896, 4.286, 12.602], [1.896, 7.044, 12.661], [1.896, 9.799, 12.665], [1.897, 12.696, 12.668], [1.897, 15.462, 12.682], [0.0, 16.89, 11.229], [0.0, 0.0, 11.229], [0.0, 2.815, 11.229], [0.0, 5.63, 11.229], [0.0, 8.445, 11.229], [0.0, 11.26, 11.229], [0.0, 14.075, 11.229], [1.896, 15.483, 9.81], [1.896, 18.298, 9.81], [1.896, 1.408, 9.81], [1.896, 4.223, 9.81], [1.896, 7.038, 9.81], [1.896, 9.853, 9.81], [1.896, 12.668, 9.81], [0.0, 14.075, 8.322], [0.0, 16.89, 8.322], [0.0, 0.0, 8.322], [0.0, 2.815, 8.322], [0.0, 5.63, 8.322], [0.0, 8.445, 8.322], [0.0, 11.26, 8.322], [1.896, 12.668, 7.07], [1.896, 15.483, 7.07], [1.896, 18.298, 7.07], [1.896, 1.408, 7.07], [1.896, 4.223, 7.07], [1.896, 7.038, 7.07], [1.896, 9.853, 7.07]]}}, {"contact_thickness": "7 planes", "contact_strains": [0.0143, -0.0338], "area_A2": 74.73, "weight": 0.5, "values": {"electron_barrier_eV": 0.57, "hole_barrier_eV": 0.473, "work_function_of_slab_underside_eV": 5.344, "vacuum_level_change_on_adding_sheet_eV": -0.172, "rigid_work_of_separation_J_per_m2": 1.921, "spacing_between_outer_planes_A": 2.077}, "largest_force_eV_per_A": 0.038, "structure_from_learned_potential": {"cell_A": [[3.792, 0.0, 0.0], [0.0, 19.705, 0.0], [0.0, 0.0, 27.962]], "symbols": ["Zr", "Se", "Se", "Zr", "Se", "Se", "Zr", "Se", "Se", "Zr", "Se", "Se", "Zr", "Se", "Se", "Zr", "Se", "Se", "Pt", "Pt", "Pt", "Pt", "Pt", "Pt", "Pt", "Pt", "Pt", "Pt", "Pt", "Pt", "Pt", "Pt", "Pt", "Pt", "Pt", "Pt", "Pt", "Pt", "Pt", "Pt", "Pt", "Pt", "Pt", "Pt", "Pt", "Pt", "Pt", "Pt", "Pt", "Pt", "Pt", "Pt", "Pt", "Pt", "Pt", "Pt", "Pt", "Pt", "Pt", "Pt", "Pt", "Pt", "Pt", "Pt", "Pt", "Pt", "Pt"], "positions_A": [[3.791, 19.553, 19.194], [3.787, 21.808, 20.796], [5.686, 20.584, 17.532], [5.684, 22.752, 19.203], [5.69, 25.313, 19.939], [7.576, 23.559, 17.479], [3.796, 26.187, 18.194], [3.791, 28.229, 20.405], [5.691, 27.991, 17.318], [5.686, 29.75, 19.406], [5.692, 31.919, 20.861], [7.581, 30.827, 17.773], [3.792, 33.019, 19.235], [3.794, 35.046, 20.962], [5.69, 34.06, 17.552], [5.69, 36.081, 19.385], [5.688, 38.316, 20.846], [7.584, 37.063, 17.735], [0.001, 0.115, 15.707], [0.002, 2.858, 15.304], [0.005, 5.626, 15.616], [0.002, 8.291, 15.656], [0.003, 11.23, 15.359], [0.0, 14.076, 15.644], [0.002, 16.931, 15.361], [1.898, 18.404, 14.189], [1.898, 1.384, 14.098], [1.898, 4.295, 14.075], [1.897, 7.035, 14.153], [1.898, 9.773, 14.138], [1.898, 12.715, 14.152], [1.898, 15.463, 14.137], [0.0, 16.89, 12.673], [0.0, 0.0, 12.673], [0.0, 2.815, 12.673], [0.0, 5.63, 12.673], [0.0, 8.445, 12.673], [0.0, 11.26, 12.673], [0.0, 14.075, 12.673], [1.896, 15.483, 11.219], [1.896, 18.298, 11.219], [1.896, 1.408, 11.219], [1.896, 4.223, 11.219], [1.896, 7.038, 11.219], [1.896, 9.853, 11.219], [1.896, 12.668, 11.219], [0.0, 14.075, 9.769], [0.0, 16.89, 9.769], [0.0, 0.0, 9.769], [0.0, 2.815, 9.769], [0.0, 5.63, 9.769], [0.0, 8.445, 9.769], [0.0, 11.26, 9.769], [1.896, 12.668, 8.26], [1.896, 15.483, 8.26], [1.896, 18.298, 8.26], [1.896, 1.408, 8.26], [1.896, 4.223, 8.26], [1.896, 7.038, 8.26], [1.896, 9.853, 8.26], [0.0, 11.26, 7.0], [0.0, 14.075, 7.0], [0.0, 16.89, 7.0], [0.0, 0.0, 7.0], [0.0, 2.815, 7.0], [0.0, 5.63, 7.0], [0.0, 8.445, 7.0]]}, "structure_after_dft": {"cell_A": [[3.792, 0.0, 0.0], [0.0, 19.705, 0.0], [0.0, 0.0, 27.962]], "symbols": ["Zr", "Se", "Se", "Zr", "Se", "Se", "Zr", "Se", "Se", "Zr", "Se", "Se", "Zr", "Se", "Se", "Zr", "Se", "Se", "Pt", "Pt", "Pt", "Pt", "Pt", "Pt", "Pt", "Pt", "Pt", "Pt", "Pt", "Pt", "Pt", "Pt", "Pt", "Pt", "Pt", "Pt", "Pt", "Pt", "Pt", "Pt", "Pt", "Pt", "Pt", "Pt", "Pt", "Pt", "Pt", "Pt", "Pt", "Pt", "Pt", "Pt", "Pt", "Pt", "Pt", "Pt", "Pt", "Pt", "Pt", "Pt", "Pt", "Pt", "Pt", "Pt", "Pt", "Pt", "Pt"], "positions_A": [[3.79, 19.492, 19.127], [3.789, 21.752, 20.745], [5.685, 20.545, 17.495], [5.685, 22.73, 19.185], [5.687, 25.284, 19.862], [7.581, 23.525, 17.458], [3.792, 26.143, 18.094], [3.791, 28.187, 20.308], [5.688, 28.001, 17.247], [5.687, 29.73, 19.369], [5.687, 31.873, 20.85], [7.583, 30.822, 17.737], [3.791, 32.985, 19.243], [3.79, 35.03, 20.953], [5.688, 34.008, 17.583], [5.687, 36.049, 19.372], [5.685, 38.297, 20.8], [7.583, 36.987, 17.7], [0.001, 0.113, 15.63], [0.0, 2.885, 15.267], [0.0, 5.656, 15.511], [-0.0, 8.336, 15.618], [-0.0, 11.233, 15.336], [-0.001, 14.067, 15.533], [0.0, 16.943, 15.324], [1.897, 18.394, 14.14], [1.896, 1.396, 14.076], [1.896, 4.29, 14.045], [1.896, 7.052, 14.101], [1.896, 9.798, 14.102], [1.896, 12.7, 14.1], [1.896, 15.47, 14.113], [0.0, 16.89, 12.649], [0.0, 0.0, 12.649], [0.0, 2.815, 12.649], [0.0, 5.63, 12.649], [0.0, 8.445, 12.649], [0.0, 11.26, 12.649], [0.0, 14.075, 12.649], [1.896, 15.483, 11.221], [1.896, 18.298, 11.221], [1.896, 1.408, 11.221], [1.896, 4.223, 11.221], [1.896, 7.038, 11.221], [1.896, 9.853, 11.221], [1.896, 12.668, 11.221], [0.0, 14.075, 9.818], [0.0, 16.89, 9.818], [0.0, 0.0, 9.818], [0.0, 2.815, 9.818], [0.0, 5.63, 9.818], [0.0, 8.445, 9.818], [0.0, 11.26, 9.818], [1.896, 12.668, 8.326], [1.896, 15.483, 8.326], [1.896, 18.298, 8.326], [1.896, 1.408, 8.326], [1.896, 4.223, 8.326], [1.896, 7.038, 8.326], [1.896, 9.853, 8.326], [0.0, 11.26, 7.068], [0.0, 14.075, 7.068], [0.0, 16.89, 7.068], [0.0, 0.0, 7.068], [0.0, 2.815, 7.068], [0.0, 5.63, 7.068], [0.0, 8.445, 7.068]]}}], "notes_on_the_results": {"notes": ["a bond in the sheet has changed by over 10%, so the barriers only say where the free sheet's edges would lie"]}, "run_times": ["starting structure from the learned potential PET-MAD, 2 runs (60 to 67 atoms): 79 to 87 s each on 16 vCPUs (AMD EPYC).", "r²SCAN+rVV10 relaxation in our DFT code, 2 runs (60 to 67 atoms): 628 to 636 s each on 16 vCPUs (AMD EPYC).", "r²SCAN+rVV10 single point in our DFT code, 2 runs (60 to 67 atoms): 174 to 205 s each on 16 vCPUs (AMD EPYC).", "r²SCAN+rVV10 single points on the whole and its two parts in our DFT code, 2 runs (60 to 67 atoms): 258 to 479 s each on 16 vCPUs (AMD EPYC).", "single point in r²SCAN+rVV10, in our DFT code (42 atoms): 123 s on 8 vCPUs (AMD EPYC).", "single point in r²SCAN+rVV10, in our DFT code (49 atoms): 172 s on 16 vCPUs (Intel Xeon)."]}